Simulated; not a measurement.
{"formula": "Na3Ba3AsP2", "space_group": "P-62m", "property": "band gap", "method": {"name": "HSE06, without phonons or spin–orbit coupling, but for the values that name the coupling", "program": "dft", "known_error": "In our tests on 150 semiconductors to which it gave 1 to 4 eV, HSE06 missed the measured gap by 0.3 eV on average, and was up to about 1 eV too narrow in ionic ones."}, "values": {"band_gap_eV": 1.54, "gap_type": "direct", "valence_top_at": "Γ", "conduction_bottom_at": "Γ", "least_direct_gap_eV": 1.54, "band_gap_with_spin_orbit_eV": 1.54}, "structure": {"cell": {"a": 7.949, "c": 4.699}, "sites": [["Na", "3f", 0.2443, 0, 0], ["Ba", "3g", 0.5809, 0, 0.5], ["As", "1b", 0, 0, 0.5], ["P", "2c", "1/3", "2/3", 0]], "relaxed_in": "r²SCAN+rVV10", "starting_structure": "a calculated one from the Open Quantum Materials Database"}, "ground_state": {"method": "r²SCAN+rVV10", "program": "dft", "energy_above_hull_meV_per_atom": 0, "band_gap_eV": 1.21, "magnetic_order": "none"}, "notes_on_the_results": {"notes": ["Spin–orbit coupling doesn't change the gap in r²SCAN on this structure, and so is taken not to change HSE06's."]}, "run_times": {"this_property": ["HSE06 single point with band energies (9 atoms, 96 k-points, bands at 2 k-points): 36 s on 16 vCPUs (Intel Xeon).", "r²SCAN single point, 2 runs (9 atoms): 9 s (45 k-points) and 11 s (200 k-points) on 4 vCPUs (Intel Xeon).", "r²SCAN single point with band energies, 2 runs (9 atoms, 45 k-points): 9 s (bands at 3 k-points) and 27 s (bands at 52 k-points) on 4 vCPUs (Intel Xeon).", "r²SCAN+SOC single point with band energies (9 atoms, 45 k-points, with a search for the band edges over many further k-points): 32 s on 16 vCPUs (Intel Xeon).", "Together these used 22 vCPU-minutes.", "Of these, the runs added for a study of the band edges with spin–orbit coupling (methods run: r²SCAN, r²SCAN+SOC) used 12 vCPU-minutes.", "A calculation may also rest on runs that weren't added for it."]}}